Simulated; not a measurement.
{"material": "amorphous SiO₂/largely crystalline HfO₂ with an oxide layer of 50% B and 50% Lu", "family": "dipole layers between amorphous silica and largely crystalline hafnia", "design": {"dopant": "B", "codopant": "Lu", "share": 50}, "added_cations_1e14_per_cm2": {"B": 3.63, "Lu": 3.63}, "method": "Learned potentials made this structure. NEP89 quenched the two films, and PET-MAD relaxed them, and then, with every mass set to 25 u, melted the middle of the stack at 5000 K, held it at 3200 K for 4.5 ps, cooled it to 1400 K in 9 ps and then to 100 K, and relaxed it. r²SCAN at 500 eV (PAW, Γ point, dipole correction) then relaxed it for up to 12 steps, towards 0.12 eV/Å. Atoms tagged 0 stayed where the potentials put them, and those tagged 2 moved as one body. The undoped stacks' and crystalline oxides' values were calculated beforehand in the DFT code, with the same PAW files. A threshold shift is the vacuum step of a blank, which is the same stack with a layer of HfO₂, less this stack's.", "check_against_measurements": "This method missed its check: for six elements, differences between mean shifts were 0.32 V off, where 0.25 was allowed and predicting no change gives 0.44. That supports a large change's direction, and not its size. The other quantities are unchecked. No measured shift was compared for B. No measured shift was compared for Lu.", "limits": "There is no silicon channel, gate metal or fixed charge, and the layer was put at the interface by hand. The potentials have no explicit long-range electrostatics. PET-MAD's energies favour large dipoles more than r²SCAN's do, so it probably exaggerates differences between layers. The slab's free faces can set its gap. The melt's height is fixed by an assumed volume for each oxide, which the added thickness mostly repeats.", "note": "This is one small glass. Its step scatters from glass to glass by 0.6 to 1.2 V, depending on the layer, so only the mean of many is a prediction. A state's shares are as the DFT code divides it among the atoms, and another division would give other shares.", "zero_of_the_shifts": "The blank only adds HfO₂ to HfO₂, which should shift nothing, yet its vacuum step lies 0.26 ± 0.05 V from that of the stack with no layer, for an unknown cause. So the zero of these shifts is unsure by about that much, and those from the blank were mostly more negative than the measured ones. This layer's mean shift is negative from the blank and positive from the stack with no layer, so the calculation doesn't show which way it moves a threshold.", "threshold_shift_of_all_cells_V": {"mean": -0.141, "standard_error": 0.079, "cells": 125, "mean_from_the_stack_with_no_layer": 0.133}, "r2SCAN": {"vacuum_step_hafnia_less_silica_eV": -1.498, "slab_gap_eV": 4.224, "highest_filled_state_shares": {"O": 0.93, "Si": 0.03, "Hf": 0.01, "Lu": 0.02, "B": 0.01}, "lowest_empty_state_shares": {"O": 0.39, "Si": 0.0, "Hf": 0.6, "Lu": 0.0, "B": 0.01}, "threshold_shift_V": -0.047, "largest_force_left_eV_per_angstrom": 0.358, "dopants": {"B": {"effective_coordination_number": 2.92, "oxygen_bond_angstrom": 1.37, "share_of_its_oxygens_on_Si": 0.17, "share_of_its_oxygens_on_Hf": 0.58}, "Lu": {"effective_coordination_number": 5.22, "oxygen_bond_angstrom": 2.212, "share_of_its_oxygens_on_Si": 0.11, "share_of_its_oxygens_on_Hf": 0.78}}, "Si_O_Si_bridges": 42, "oxygens_on_one_Si": 12, "O_O_bonds": 0}, "structure_from_the_learned_potentials": {"cell_angstrom": [10.5, 10.5, 29.0], "elements": "O Si Si Si O O O Si O O O O O O O Si O O Si Si O O Si O O Si O O Si O Si O Si O Si O O O Si O O O O O Si Si O O O Si O O O O Si O O Si O O O O O Si O Si O Si Si Si O O O O O Hf O Hf O O Hf Hf Hf Hf Hf O O O Hf O O O O Hf O Hf O O O O O O O O O O O O O Hf O Hf Hf O Hf Hf O O O O Hf Hf O O O Hf O O Hf O Hf Hf Hf O O O Hf O O O O Hf O O Lu B O O O B O Lu O O B O O Lu Lu O B O O O", "tags": "11101010011010101100010010001110100001111110111101101010100001010011101011112111111121212122222122121222122212212221111121112221112222112212212111111111111111111111", "positions_angstrom": [[5.323, 7.578, 13.925], [6.153, 9.187, 10.409], [4.17, 6.509, 13.505], [6.634, 8.382, 7.489], [3.268, 0.957, 14.305], [3.826, 2.789, 8.804], [9.426, 9.201, 12.948], [9.465, 2.589, 8.257], [0.504, 2.255, 7.793], [9.723, 6.597, 13.438], [5.101, 10.294, 13.029], [0.215, 10.23, 7.751], [4.24, 6.045, 9.782], [9.564, 5.928, 6.07], [6.057, 0.266, 10.701], [0.152, 10.073, 6.115], [0.425, 2.105, 12.133], [5.034, 3.794, 10.846], [8.408, 1.641, 5.82], [4.251, 2.934, 7.265], [5.741, 6.997, 7.491], [1.633, 2.026, 17.742], [5.97, 5.375, 7.412], [7.142, 5.053, 6.348], [6.476, 5.724, 11.378], [5.689, 0.572, 6.082], [8.088, 7.968, 6.946], [10.138, 7.206, 8.38], [10.261, 1.453, 10.813], [4.815, 5.041, 13.436], [5.584, 5.201, 10.186], [8.391, 1.663, 7.455], [3.747, 2.877, 10.421], [6.766, 9.087, 8.932], [2.854, 0.858, 6.128], [1.548, 0.157, 5.456], [4.211, 0.313, 5.412], [1.048, 0.857, 9.975], [0.284, 7.279, 9.89], [5.327, 9.926, 15.636], [3.953, 1.538, 11.301], [9.106, 0.383, 11.124], [2.349, 3.513, 10.959], [4.683, 4.481, 6.965], [9.833, 5.404, 12.29], [3.515, 7.279, 10.575], [1.959, 7.436, 9.985], [9.463, 2.505, 9.868], [3.076, 2.492, 6.203], [5.357, 0.994, 11.955], [0.698, 4.627, 12.736], [6.43, 4.784, 8.848], [10.214, 6.053, 10.824], [9.149, 4.119, 7.861], [9.532, 8.057, 14.036], [2.651, 0.53, 7.738], [3.378, 6.95, 12.149], [9.586, 7.378, 6.847], [9.504, 0.503, 5.422], [8.792, 3.213, 5.422], [6.974, 1.133, 5.232], [8.408, 4.725, 16.197], [6.045, 9.573, 6.577], [4.236, 10.173, 14.4], [5.433, 1.809, 7.119], [8.686, 4.574, 6.367], [10.09, 8.603, 10.508], [8.96, 9.307, 11.408], [1.517, 3.297, 12.353], [1.196, 0.878, 8.372], [7.446, 8.708, 11.322], [10.424, 8.464, 5.95], [6.399, 8.394, 17.552], [3.019, 6.429, 14.69], [1.808, 4.956, 19.649], [2.102, 8.0, 15.825], [10.182, 1.347, 21.953], [2.608, 9.57, 18.662], [1.29, 9.523, 17.125], [9.459, 10.116, 18.635], [6.466, 6.938, 19.022], [10.025, 8.255, 19.419], [0.004, 1.376, 18.996], [6.819, 3.274, 19.534], [6.682, 5.126, 23.342], [1.602, 7.852, 19.674], [4.934, 9.078, 23.706], [4.166, 0.234, 18.215], [4.934, 7.71, 22.236], [8.167, 7.792, 20.114], [3.178, 3.875, 21.756], [6.682, 6.593, 21.947], [10.186, 3.875, 21.759], [10.182, 5.124, 23.344], [3.18, 1.346, 21.95], [10.424, 4.38, 19.834], [4.929, 3.828, 23.706], [1.435, 9.074, 23.708], [0.202, 8.497, 15.079], [10.181, 6.594, 21.951], [4.982, 2.707, 20.061], [1.434, 3.828, 23.718], [1.431, 1.017, 23.768], [8.432, 1.021, 23.767], [3.344, 7.977, 17.469], [8.428, 6.272, 23.765], [6.689, 3.873, 21.758], [4.933, 1.019, 23.76], [6.666, 10.326, 19.567], [4.933, 2.46, 22.235], [6.69, 9.123, 21.753], [2.885, 6.247, 18.56], [1.431, 7.709, 22.233], [1.431, 6.271, 23.766], [8.433, 7.711, 22.234], [6.51, 4.153, 12.766], [8.262, 8.262, 15.05], [3.141, 9.018, 14.534], [6.454, 6.049, 15.964], [1.473, 6.228, 16.786], [10.182, 10.371, 23.339], [6.073, 0.1, 17.634], [1.137, 2.616, 20.166], [9.872, 3.582, 18.121], [3.184, 6.595, 21.951], [6.684, 10.374, 23.338], [10.184, 9.124, 21.752], [4.706, 6.153, 19.298], [9.6, 9.702, 16.622], [8.639, 2.526, 20.111], [1.431, 2.462, 22.242], [8.434, 2.464, 22.24], [3.181, 10.371, 23.338], [8.437, 3.829, 23.717], [0.831, 3.353, 15.845], [3.387, 4.529, 17.63], [3.181, 5.123, 23.342], [6.686, 1.345, 21.948], [10.175, 1.394, 16.698], [4.934, 6.271, 23.768], [8.436, 9.078, 23.709], [6.362, 8.003, 15.522], [3.181, 9.123, 21.751], [6.756, 2.151, 17.811], [3.052, 3.117, 19.184], [3.331, 2.291, 14.47], [5.354, 8.392, 20.123], [8.529, 4.493, 12.475], [9.48, 7.879, 17.477], [0.797, 2.33, 16.689], [6.854, 3.862, 14.829], [9.947, 5.739, 17.133], [7.868, 0.235, 16.386], [6.227, 2.182, 12.6], [6.278, 9.371, 20.394], [3.962, 2.883, 15.462], [1.277, 0.065, 19.701], [2.658, 4.502, 15.633], [8.251, 2.517, 16.341], [4.665, 8.482, 10.474], [7.175, 4.934, 15.632], [9.983, 6.174, 19.19], [7.234, 5.086, 18.948], [2.527, 3.1, 13.614]]}, "structure_after_r2SCAN": {"cell_angstrom": [10.5, 10.5, 29.0], "elements": "O Si Si Si O O O Si O O O O O O O Si O O Si Si O O Si O O Si O O Si O Si O Si O Si O O O Si O O O O O Si Si O O O Si O O O O Si O O Si O O O O O Si O Si O Si Si Si O O O O O Hf O Hf O O Hf Hf Hf Hf Hf O O O Hf O O O O Hf O Hf O O O O O O O O O O O O O Hf O Hf Hf O Hf Hf O O O O Hf Hf O O O Hf O O Hf O Hf Hf Hf O O O Hf O O O O Hf O O Lu B O O O B O Lu O O B O O Lu Lu O B O O O", "tags": "11101010011010101100010010001110100001111110111101101010100001010011101011112111111121212122222122121222122212212221111121112221112222112212212111111111111111111111", "positions_angstrom": [[5.262, 7.672, 13.922], [6.156, 9.194, 10.41], [4.163, 6.533, 13.529], [6.634, 8.382, 7.489], [3.378, 1.061, 14.268], [3.826, 2.789, 8.804], [9.533, 9.13, 12.88], [9.465, 2.589, 8.257], [0.504, 2.255, 7.793], [9.657, 6.545, 13.524], [5.054, 10.266, 12.969], [0.215, 10.23, 7.751], [4.222, 6.048, 9.79], [9.564, 5.928, 6.07], [6.043, 0.277, 10.673], [0.152, 10.073, 6.115], [0.445, 2.137, 12.138], [5.046, 3.807, 10.84], [8.408, 1.641, 5.82], [4.251, 2.934, 7.265], [5.741, 6.997, 7.491], [1.508, 2.098, 17.552], [5.97, 5.375, 7.412], [7.142, 5.053, 6.348], [6.464, 5.763, 11.365], [5.689, 0.572, 6.082], [8.088, 7.968, 6.946], [10.138, 7.206, 8.38], [10.275, 1.473, 10.824], [4.838, 5.075, 13.436], [5.579, 5.223, 10.179], [8.391, 1.663, 7.455], [3.751, 2.896, 10.419], [6.766, 9.087, 8.932], [2.854, 0.858, 6.128], [1.548, 0.157, 5.456], [4.211, 0.313, 5.412], [1.048, 0.866, 9.976], [0.278, 7.33, 9.885], [5.384, 9.986, 15.565], [3.932, 1.545, 11.277], [9.117, 0.423, 11.187], [2.379, 3.552, 10.998], [4.683, 4.481, 6.965], [9.804, 5.428, 12.294], [3.507, 7.284, 10.594], [1.952, 7.462, 10.001], [9.472, 2.511, 9.868], [3.076, 2.492, 6.203], [5.328, 0.989, 11.928], [0.683, 4.668, 12.714], [6.43, 4.784, 8.848], [10.179, 6.159, 10.871], [9.149, 4.119, 7.861], [9.542, 8.049, 14.028], [2.651, 0.53, 7.738], [3.358, 6.94, 12.166], [9.586, 7.378, 6.847], [9.504, 0.503, 5.422], [8.792, 3.213, 5.422], [6.974, 1.133, 5.232], [8.162, 4.634, 16.492], [6.045, 9.573, 6.577], [4.248, 10.208, 14.378], [5.433, 1.809, 7.119], [8.686, 4.574, 6.367], [10.085, 8.691, 10.409], [8.981, 9.334, 11.38], [1.518, 3.339, 12.372], [1.196, 0.878, 8.372], [7.461, 8.749, 11.326], [10.424, 8.464, 5.95], [6.137, 8.295, 17.533], [3.044, 6.47, 14.752], [1.084, 4.826, 19.296], [2.09, 8.059, 15.928], [9.58, 1.46, 21.96], [2.693, 9.473, 18.877], [1.249, 9.499, 17.253], [9.503, 9.934, 18.649], [5.922, 7.014, 19.122], [9.543, 7.951, 19.362], [0.092, 1.143, 18.739], [6.161, 3.332, 19.394], [6.08, 5.239, 23.348], [1.055, 7.786, 19.786], [4.331, 9.191, 23.713], [4.031, 0.123, 18.063], [4.331, 7.823, 22.242], [7.616, 7.775, 20.099], [2.576, 3.989, 21.762], [6.08, 6.707, 21.954], [9.583, 3.988, 21.765], [9.579, 5.238, 23.351], [2.578, 1.46, 21.957], [9.672, 4.072, 19.768], [4.327, 3.942, 23.713], [0.832, 9.188, 23.714], [0.22, 8.481, 15.068], [9.579, 6.708, 21.958], [4.427, 2.697, 20.084], [0.832, 3.941, 23.725], [0.829, 1.131, 23.775], [7.83, 1.134, 23.774], [3.192, 7.85, 17.646], [7.826, 6.386, 23.772], [6.087, 3.987, 21.765], [4.331, 1.132, 23.767], [6.384, 10.383, 19.583], [4.33, 2.573, 22.241], [6.087, 9.236, 21.759], [2.446, 6.198, 18.705], [0.829, 7.823, 22.24], [0.829, 6.384, 23.772], [7.83, 7.825, 22.24], [6.492, 4.154, 12.732], [8.268, 8.386, 15.012], [3.108, 9.123, 14.655], [6.474, 6.056, 15.692], [1.376, 6.269, 16.751], [9.58, 10.485, 23.345], [5.946, 0.095, 17.592], [0.538, 2.542, 20.148], [9.442, 2.994, 18.085], [2.582, 6.708, 21.958], [6.082, 10.488, 23.344], [9.582, 9.237, 21.758], [4.126, 6.353, 19.698], [9.601, 9.572, 16.587], [7.922, 2.89, 20.173], [0.829, 2.576, 22.249], [7.832, 2.577, 22.247], [2.579, 10.484, 23.344], [7.835, 3.942, 23.724], [0.555, 3.601, 15.949], [3.208, 4.571, 17.807], [2.579, 5.237, 23.349], [6.083, 1.459, 21.954], [10.187, 1.304, 16.349], [4.332, 6.385, 23.775], [7.833, 9.191, 23.715], [6.365, 8.013, 15.493], [2.579, 9.236, 21.757], [6.42, 2.136, 17.743], [2.533, 3.108, 19.237], [3.341, 2.376, 14.513], [4.697, 8.728, 20.049], [8.518, 4.488, 12.422], [9.399, 7.71, 17.382], [0.611, 2.378, 16.539], [6.951, 3.811, 14.755], [9.965, 5.478, 17.088], [7.849, 0.143, 16.584], [6.182, 2.177, 12.593], [5.761, 9.544, 20.39], [3.928, 2.981, 15.531], [1.6, 0.378, 19.632], [2.588, 4.575, 15.72], [8.13, 2.41, 16.411], [4.673, 8.474, 10.495], [7.134, 4.874, 15.609], [9.292, 5.893, 19.1], [6.429, 5.165, 18.828], [2.456, 3.166, 13.7]]}, "run_times": ["melt and quench of 2 cells with the learned potential PET-MAD, 64 runs (164 atoms): 3,859 to 5,714 s each on 4 vCPUs (AMD EPYC, Intel Xeon).", "r²SCAN relaxation, 127 runs (164 atoms): 118 to 786 s each on 16 vCPUs (AMD EPYC, Intel Xeon).", "HSE06 single point, 4 runs (164 atoms): 453 to 815 s each on 16 vCPUs (AMD EPYC, Intel Xeon)."]}